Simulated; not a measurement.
{"material": "amorphous Al₀.₉Zn₀.₁O₁.₄₅ on monolayer WS₂", "family": "amorphous insulators on monolayer channels", "design": {"channel": "WS2", "host": "Al", "guest": "Zn", "share": 0.1, "nitrogen": 0}, "what": "one periodic stack of amorphous Al₀.₉Zn₀.₁O₁.₄₅ and monolayer WS₂, with two interfaces", "formula": "Al50W12Zn6H8O85S24", "method": "A stack is periodic, with one perfect trigonal prismatic sheet of 12 formula units between the two faces of a film of the insulator. The film was melted and quenched alone by the learned potential PET-MAD, with every mass set to 25 u, and four hydrogens on each face, which extra anions balance (two H₂O in an oxide). Restraints kept it within 21 Å, the anions apart, and each hydrogen on an anion near its face. That potential, with D3's dispersion, laid the sheet on the film and set the stack's height. Then r²SCAN+rVV10 relaxed its atoms for up to about eight steps at Γ, and r²SCAN at one other k-point lined up the sheet and the film's middle by the potentials at their atoms. The insulator's edges are medians over 6 cells of the glass alone, which PET-MAD quenched and r²SCAN relaxed. They are from PBE0 with 1/ε∞ of exact exchange, in one snapshot of PET-MAD's zero-point and 300 K vibrations. The sheet is cut from the 2H crystal, as r²SCAN+rVV10 relaxes that. Its edges are the free sheet's in HSE06, each moved as spin–orbit coupling moves r²SCAN's. The code is our DFT code, but for the crystal, the spin–orbit shifts and the glass's ε∞, which are VASP's.", "check_against_measurements": {"summary": "This method failed its check, against 20 barriers for holes by photoemission on MoS₂ and WS₂ of one or more layers. A change of insulator was 1.31 eV off (root mean square), where 0.5 was allowed and predicting no change gives 1.28. The values were 1.0 eV off, and the worst, one each of TiO₂ and ZnO, 2.5 eV. Three changes of channel on silica were 0.95 eV off, against 0.57. Six conduction edges by internal photoemission were from 0.4 eV too low to 1.4 eV too high. These figures are from before hydrogen was tethered to the anions in the melt. The channel's gap, which the barrier for electrons subtracts, is unchecked, as are the density, the permittivity and the bonds.", "properties": {}}, "caveats": ["The barriers rest on the dipoles of the film's faces, which the potential and the assumed amount of hydrogen set, and the standard errors leave that out. The potential feels no long-range field, and nothing keeps a film unpolarised. So a stack's barriers are for the film's middle, between faces whose own can differ by 2 eV. An insulator that is grown on a sheet may meet it quite differently, and its screening of the sheet's gap isn't included.", "A stack has a gap if r²SCAN gives it over 0.3 eV at its one k-point. The others are averaged in, and the mean is unsound if they are the majority.", "By our own rule, a cell is partly crystallised if its cations' strongest Bragg peak is over half a perfect crystal's. Glassy ones have 0.15 to 0.4 of it, and some lie between.", "The hybrid's gaps of these glasses can miss those of real films by about 2 eV either way. Silica's is 9.9 eV against a measured 8.9 (Afanas'ev and Stesmans, 2000).", "The quick quench leaves defects in some films, such as molecules of water, or silicon with under four anions."], "against_photoemission": "This very pair wasn't compared. In the check's Al₂O₃ on monolayer WS₂, the barrier for holes is 0.32 eV above one group's measured value. This design may miss by another amount.", "this_stack": {"electron_barrier_ev": 2.061, "hole_barrier_ev": 2.67, "r2scan_gap_at_one_k_point_ev": 2.427}, "mean_of_all_stacks": {"electron_barrier_ev": 1.627, "hole_barrier_ev": 3.103, "percent_with_a_gap": 100.0}, "partly_crystallised": false, "strongest_bragg_peak_of_the_cations": 0.196, "closest_pair_across_without_hydrogen": {"atoms": "S–O", "angstrom": 2.73}, "hydrogens_on_no_anion": 0, "quench_ps": 15.0, "structure_from_learned_potential": {"lattice_angstrom": [[10.97, 0.0, 0.0], [-5.485, 9.5, 0.0], [0.0, 0.0, 25.713]], "sites_fractional": [["W", 0.1881, 0.6894, 0.0593], ["S", 0.8545, 0.3558, 0.9996], ["S", 0.8544, 0.3556, 0.1204], ["W", 0.3546, 0.0225, 0.0598], ["S", 0.0204, 0.6881, 0.9986], ["S", 0.0224, 0.6912, 0.12], ["W", 0.1878, 0.1889, 0.0606], ["S", 0.854, 0.8558, 0.9984], ["S", 0.8539, 0.8543, 0.1182], ["W", 0.3539, 0.5221, 0.06], ["S", 0.022, 0.1898, 0.9992], ["S", 0.0206, 0.1897, 0.121], ["W", 0.5211, 0.856, 0.0596], ["S", 0.1877, 0.5216, 0.9988], ["S", 0.1883, 0.5243, 0.1202], ["W", 0.5214, 0.3557, 0.0603], ["S", 0.1888, 0.0243, 0.9989], ["S", 0.1875, 0.0217, 0.1207], ["W", 0.687, 0.6875, 0.0591], ["S", 0.354, 0.3549, 1.0], ["S", 0.3552, 0.357, 0.1212], ["W", 0.8542, 0.0231, 0.0595], ["S", 0.5205, 0.6883, 0.999], ["S", 0.5216, 0.6891, 0.1203], ["W", 0.6867, 0.1879, 0.0601], ["S", 0.3548, 0.8562, 0.9987], ["S", 0.3544, 0.8556, 0.1204], ["W", 0.855, 0.5231, 0.0602], ["S", 0.5215, 0.1901, 0.9991], ["S", 0.5208, 0.1893, 0.1209], ["W", 0.0224, 0.8565, 0.0589], ["S", 0.6896, 0.5214, 0.9998], ["S", 0.6879, 0.5233, 0.1208], ["W", 0.0221, 0.3566, 0.0601], ["S", 0.6879, 0.0226, 0.9988], ["S", 0.6878, 0.0217, 0.1206], ["Al", 0.9425, 0.2017, 0.6077], ["Al", 0.7108, 0.7342, 0.621], ["O", 0.6877, 0.9415, 0.8329], ["Al", 0.9668, 0.7485, 0.3539], ["O", 0.0077, 0.889, 0.3079], ["O", 0.3122, 0.6009, 0.5275], ["Al", 0.2872, 0.5957, 0.7385], ["O", 0.8421, 0.251, 0.8651], ["Al", 0.7898, 0.1135, 0.8171], ["O", 0.8874, 0.6015, 0.555], ["Zn", 0.8596, 0.9464, 0.4071], ["O", 0.5653, 0.8852, 0.5328], ["Al", 0.5205, 0.1277, 0.3495], ["O", 0.911, 0.0048, 0.4891], ["Al", 0.0797, 0.1728, 0.5098], ["O", 0.2879, 0.8584, 0.5385], ["Zn", 0.0244, 0.1949, 0.2271], ["O", 0.8533, 0.8531, 0.5811], ["Al", 0.4765, 0.5096, 0.7646], ["O", 0.6116, 0.6275, 0.8112], ["Al", 0.5581, 0.1008, 0.747], ["Al", 0.5351, 0.7824, 0.4245], ["Al", 0.2843, 0.8719, 0.7784], ["O", 0.7558, 0.877, 0.7417], ["O", 0.0826, 0.8821, 0.5331], ["O", 0.6277, 0.5688, 0.5887], ["O", 0.4694, 0.656, 0.7299], ["Al", 0.842, 0.8542, 0.2732], ["O", 0.8929, 0.2466, 0.265], ["Al", 0.6333, 0.9595, 0.5957], ["O", 0.1561, 0.4042, 0.2313], ["Al", 0.1899, 0.0155, 0.7014], ["Zn", 0.4169, 0.5224, 0.4989], ["Al", 0.2265, 0.1141, 0.4271], ["Al", 0.1229, 0.4714, 0.5227], ["O", 0.1941, 0.0918, 0.8335], ["O", 0.5009, 0.7322, 0.3588], ["Al", 0.9238, 0.0319, 0.7286], ["O", 0.063, 0.1513, 0.5769], ["O", 0.2058, 0.1279, 0.4935], ["O", 0.5905, 0.0932, 0.603], ["Al", 0.5119, 0.2985, 0.4615], ["O", 0.2458, 0.6966, 0.78], ["O", 0.632, 0.0799, 0.3129], ["Al", 0.9144, 0.8496, 0.5165], ["O", 0.1116, 0.3325, 0.4857], ["O", 0.6786, 0.4599, 0.4649], ["O", 0.1041, 0.7328, 0.3854], ["O", 0.0473, 0.9783, 0.7442], ["O", 0.8538, 0.709, 0.4737], ["O", 0.0406, 0.3816, 0.5808], ["O", 0.1101, 0.3104, 0.8643], ["Al", 0.0455, 0.0594, 0.3276], ["O", 0.3899, 0.9446, 0.3549], ["Al", 0.7686, 0.2676, 0.428], ["O", 0.6004, 0.5241, 0.3694], ["O", 0.7084, 0.4039, 0.8656], ["O", 0.3795, 0.274, 0.4114], ["O", 0.2514, 0.8931, 0.7116], ["O", 0.8545, 0.2601, 0.6504], ["O", 0.5341, 0.9429, 0.7252], ["O", 0.0956, 0.6805, 0.6163], ["Zn", 0.017, 0.4721, 0.6406], ["Al", 0.2194, 0.3965, 0.2952], ["Al", 0.5934, 0.83, 0.711], ["O", 0.4583, 0.1471, 0.5087], ["O", 0.5447, 0.4992, 0.9099], ["O", 0.459, 0.3601, 0.8092], ["O", 0.6533, 0.433, 0.2464], ["O", 0.799, 0.0698, 0.5684], ["O", 0.262, 0.9763, 0.4405], ["Al", 0.6111, 0.181, 0.542], ["O", 0.4136, 0.302, 0.6286], ["Zn", 0.0095, 0.5162, 0.3737], ["O", 0.0747, 0.067, 0.3936], ["O", 0.8877, 0.8491, 0.8359], ["Al", 0.4569, 0.3579, 0.3506], ["O", 0.8979, 0.5832, 0.3225], ["Al", 0.6958, 0.2604, 0.6432], ["Al", 0.7443, 0.0196, 0.4997], ["O", 0.3925, 0.4602, 0.3148], ["O", 0.1166, 0.4739, 0.3213], ["Al", 0.0069, 0.9979, 0.6141], ["O", 0.6658, 0.7363, 0.2801], ["O", 0.5659, 0.6556, 0.4535], ["O", 0.891, 0.4494, 0.4348], ["O", 0.8613, 0.0088, 0.3223], ["O", 0.5916, 0.2186, 0.4103], ["O", 0.9147, 0.991, 0.2238], ["O", 0.799, 0.6792, 0.6628], ["O", 0.4439, 0.3729, 0.5134], ["Al", 0.5564, 0.6252, 0.3263], ["O", 0.0694, 0.5971, 0.5048], ["Al", 0.7001, 0.6167, 0.4287], ["Al", 0.5104, 0.385, 0.5755], ["O", 0.1344, 0.9722, 0.6392], ["O", 0.9473, 0.1674, 0.7755], ["Al", 0.6006, 0.4829, 0.8493], ["Al", 0.4699, 0.3003, 0.6899], ["Al", 0.7961, 0.5616, 0.7145], ["Al", 0.3442, 0.1785, 0.7976], ["Al", 0.8148, 0.371, 0.8164], ["Al", 0.0209, 0.424, 0.2617], ["O", 0.9952, 0.6573, 0.718], ["O", 0.6897, 0.9435, 0.4349], ["Al", 0.8212, 0.5535, 0.2613], ["Al", 0.2663, 0.0012, 0.5111], ["O", 0.8251, 0.7598, 0.384], ["O", 0.3191, 0.1833, 0.7277], ["O", 0.9389, 0.0697, 0.6617], ["O", 0.4729, 0.2337, 0.3161], ["Al", 0.1466, 0.7292, 0.6788], ["Al", 0.2772, 0.8483, 0.4056], ["O", 0.1883, 0.5889, 0.6855], ["Al", 0.8742, 0.5528, 0.4866], ["O", 0.2618, 0.4374, 0.7673], ["Al", 0.3815, 0.7824, 0.5144], ["O", 0.5769, 0.4689, 0.719], ["O", 0.9503, 0.517, 0.2283], ["Al", 0.0542, 0.9316, 0.8126], ["O", 0.729, 0.1797, 0.4925], ["Al", 0.0912, 0.7275, 0.5529], ["O", 0.5687, 0.2105, 0.6949], ["O", 0.8678, 0.7209, 0.2317], ["O", 0.6571, 0.3412, 0.5782], ["O", 0.8209, 0.5195, 0.7823], ["Al", 0.778, 0.5452, 0.608], ["Al", 0.7306, 0.8173, 0.8116], ["O", 0.3834, 0.7929, 0.4443], ["Al", 0.0914, 0.3429, 0.7995], ["Al", 0.8135, 0.1452, 0.3206], ["O", 0.1143, 0.807, 0.8093], ["O", 0.7103, 0.2029, 0.7843], ["O", 0.6234, 0.8292, 0.6407], ["Al", 0.0336, 0.6262, 0.782], ["Zn", 0.5191, 0.8876, 0.3239], ["O", 0.006, 0.4512, 0.7995], ["O", 0.7874, 0.4477, 0.6615], ["O", 0.8536, 0.2276, 0.3802], ["O", 0.1465, 0.2128, 0.295], ["O", 0.4118, 0.0539, 0.7913], ["H", 0.5928, 0.3479, 0.2661], ["H", 0.9051, 0.9523, 0.1891], ["H", 0.9629, 0.7659, 0.2187], ["H", 0.919, 0.4761, 0.1937], ["H", 0.1356, 0.2385, 0.8694], ["H", 0.9358, 0.2801, 0.8798], ["H", 0.48, 0.5339, 0.911], ["H", 0.69, 0.3568, 0.8987]]}, "structure_after_r2scan": {"lattice_angstrom": [[10.97, 0.0, 0.0], [-5.485, 9.5, 0.0], [0.0, 0.0, 25.713]], "sites_fractional": [["W", 0.2022, 0.6953, 0.0552], ["S", 0.8687, 0.3623, 0.9952], ["S", 0.868, 0.361, 0.1165], ["W", 0.3684, 0.0288, 0.0555], ["S", 0.0348, 0.6945, 0.9942], ["S", 0.037, 0.6974, 0.1164], ["W", 0.2017, 0.1949, 0.0565], ["S", 0.8678, 0.8617, 0.9939], ["S", 0.8679, 0.8603, 0.1146], ["W", 0.368, 0.5281, 0.0559], ["S", 0.0359, 0.1958, 0.995], ["S", 0.0343, 0.1951, 0.1174], ["W", 0.5354, 0.8619, 0.0555], ["S", 0.2017, 0.528, 0.9944], ["S", 0.2025, 0.5302, 0.1167], ["W", 0.5355, 0.3621, 0.0561], ["S", 0.2023, 0.03, 0.9944], ["S", 0.2015, 0.0273, 0.1168], ["W", 0.7007, 0.6934, 0.0551], ["S", 0.3669, 0.3598, 0.9956], ["S", 0.3689, 0.3623, 0.1174], ["W", 0.8677, 0.0288, 0.0553], ["S", 0.5345, 0.6949, 0.9946], ["S", 0.5353, 0.695, 0.1166], ["W", 0.7008, 0.1942, 0.0558], ["S", 0.3689, 0.8623, 0.9943], ["S", 0.3687, 0.8619, 0.1164], ["W", 0.8689, 0.5294, 0.0562], ["S", 0.5355, 0.1961, 0.9945], ["S", 0.5346, 0.1947, 0.1169], ["W", 0.0359, 0.8623, 0.0548], ["S", 0.7036, 0.5274, 0.9952], ["S", 0.7016, 0.5289, 0.1172], ["W", 0.0363, 0.3627, 0.056], ["S", 0.7015, 0.0287, 0.9942], ["S", 0.7011, 0.0278, 0.1168], ["Al", 0.9391, 0.1999, 0.6088], ["Al", 0.7075, 0.7318, 0.6218], ["O", 0.6822, 0.9381, 0.8343], ["Al", 0.9626, 0.7463, 0.3541], ["O", 0.0037, 0.8879, 0.3083], ["O", 0.309, 0.6, 0.5291], ["Al", 0.2847, 0.5947, 0.7399], ["O", 0.8393, 0.2482, 0.8663], ["Al", 0.7851, 0.1102, 0.8184], ["O", 0.8841, 0.6004, 0.5561], ["Zn", 0.8559, 0.9428, 0.4087], ["O", 0.5617, 0.8844, 0.5338], ["Al", 0.5165, 0.1268, 0.3505], ["O", 0.9084, 0.0043, 0.4904], ["Al", 0.0778, 0.1727, 0.5112], ["O", 0.2846, 0.857, 0.5395], ["Zn", 0.0191, 0.1932, 0.2293], ["O", 0.85, 0.8514, 0.5821], ["Al", 0.4738, 0.5082, 0.7653], ["O", 0.6102, 0.626, 0.8113], ["Al", 0.5546, 0.0985, 0.7481], ["Al", 0.532, 0.7812, 0.4256], ["Al", 0.279, 0.8695, 0.7807], ["O", 0.7533, 0.8753, 0.7431], ["O", 0.0793, 0.8805, 0.5344], ["O", 0.6234, 0.5661, 0.5898], ["O", 0.4668, 0.6552, 0.7311], ["Al", 0.8388, 0.8537, 0.2732], ["O", 0.8885, 0.2465, 0.2666], ["Al", 0.6302, 0.9582, 0.5969], ["O", 0.15, 0.4023, 0.2317], ["Al", 0.1864, 0.0133, 0.703], ["Zn", 0.4097, 0.5184, 0.4993], ["Al", 0.2224, 0.1117, 0.4284], ["Al", 0.1204, 0.4711, 0.5241], ["O", 0.1926, 0.0893, 0.8352], ["O", 0.5001, 0.7327, 0.3597], ["Al", 0.9209, 0.03, 0.7302], ["O", 0.0593, 0.1492, 0.5782], ["O", 0.2021, 0.1259, 0.4946], ["O", 0.5878, 0.0923, 0.6043], ["Al", 0.5082, 0.2971, 0.4627], ["O", 0.2437, 0.6956, 0.7816], ["O", 0.6282, 0.0786, 0.3143], ["Al", 0.9116, 0.8485, 0.5177], ["O", 0.1129, 0.3335, 0.487], ["O", 0.6748, 0.458, 0.4658], ["O", 0.1002, 0.7312, 0.3858], ["O", 0.0445, 0.9769, 0.746], ["O", 0.8504, 0.7079, 0.4747], ["O", 0.0364, 0.3795, 0.5818], ["O", 0.1106, 0.3114, 0.8653], ["Al", 0.0416, 0.058, 0.3287], ["O", 0.3857, 0.9434, 0.3561], ["Al", 0.7651, 0.267, 0.4289], ["O", 0.5956, 0.5217, 0.3707], ["O", 0.7073, 0.4031, 0.8667], ["O", 0.3754, 0.2719, 0.4125], ["O", 0.2467, 0.8905, 0.7137], ["O", 0.8514, 0.2578, 0.6521], ["O", 0.5352, 0.9439, 0.725], ["O", 0.0942, 0.679, 0.6175], ["Zn", 0.0152, 0.4701, 0.6423], ["Al", 0.2159, 0.396, 0.2955], ["Al", 0.5916, 0.8286, 0.7119], ["O", 0.4551, 0.1459, 0.5099], ["O", 0.5464, 0.5063, 0.9096], ["O", 0.4567, 0.3587, 0.8106], ["O", 0.6505, 0.4334, 0.2457], ["O", 0.7955, 0.0686, 0.5693], ["O", 0.2582, 0.9742, 0.4419], ["Al", 0.6078, 0.1798, 0.5432], ["O", 0.4096, 0.2983, 0.6293], ["Zn", 0.0077, 0.5148, 0.3747], ["O", 0.0705, 0.0645, 0.3946], ["O", 0.8844, 0.8501, 0.8377], ["Al", 0.4525, 0.3564, 0.3516], ["O", 0.8943, 0.5824, 0.3219], ["Al", 0.6928, 0.2582, 0.6448], ["Al", 0.7417, 0.0192, 0.5008], ["O", 0.389, 0.4596, 0.3156], ["O", 0.1138, 0.4744, 0.3219], ["Al", 0.003, 0.9959, 0.6156], ["O", 0.6637, 0.7332, 0.2807], ["O", 0.5616, 0.6537, 0.4547], ["O", 0.8876, 0.4495, 0.4353], ["O", 0.8583, 0.008, 0.3224], ["O", 0.5882, 0.217, 0.4112], ["O", 0.9086, 0.9907, 0.2233], ["O", 0.7946, 0.6765, 0.6638], ["O", 0.4399, 0.3712, 0.5143], ["Al", 0.5538, 0.6241, 0.3274], ["O", 0.0666, 0.596, 0.5058], ["Al", 0.6961, 0.6147, 0.4299], ["Al", 0.506, 0.3829, 0.5764], ["O", 0.1303, 0.9704, 0.641], ["O", 0.9437, 0.1652, 0.7771], ["Al", 0.6006, 0.4826, 0.8494], ["Al", 0.4657, 0.2976, 0.6908], ["Al", 0.7925, 0.5595, 0.7153], ["Al", 0.3419, 0.1773, 0.799], ["Al", 0.8114, 0.3686, 0.8175], ["Al", 0.0162, 0.4238, 0.2626], ["O", 0.9911, 0.6549, 0.7192], ["O", 0.6867, 0.942, 0.4363], ["Al", 0.8182, 0.5542, 0.2607], ["Al", 0.263, 0.9997, 0.5124], ["O", 0.8208, 0.7568, 0.3846], ["O", 0.3157, 0.1812, 0.7291], ["O", 0.9356, 0.0678, 0.6633], ["O", 0.4685, 0.2324, 0.317], ["Al", 0.1426, 0.7273, 0.6803], ["Al", 0.2731, 0.8462, 0.4068], ["O", 0.1842, 0.5867, 0.6874], ["Al", 0.8713, 0.5518, 0.4876], ["O", 0.2589, 0.436, 0.7686], ["Al", 0.378, 0.7808, 0.5156], ["O", 0.5721, 0.4658, 0.7196], ["O", 0.9451, 0.5149, 0.2278], ["Al", 0.0508, 0.9302, 0.8146], ["O", 0.7264, 0.1797, 0.4935], ["Al", 0.0875, 0.7258, 0.5543], ["O", 0.565, 0.2086, 0.6961], ["O", 0.8666, 0.7222, 0.2311], ["O", 0.6535, 0.34, 0.5794], ["O", 0.8157, 0.5161, 0.783], ["Al", 0.7733, 0.5409, 0.6088], ["Al", 0.7267, 0.8152, 0.813], ["O", 0.3793, 0.7905, 0.4454], ["Al", 0.0886, 0.3415, 0.8006], ["Al", 0.8095, 0.1437, 0.322], ["O", 0.1085, 0.8036, 0.811], ["O", 0.7063, 0.2004, 0.7858], ["O", 0.6209, 0.8274, 0.6416], ["Al", 0.0287, 0.6235, 0.7833], ["Zn", 0.5132, 0.8863, 0.3252], ["O", 0.0021, 0.4494, 0.8008], ["O", 0.7834, 0.4452, 0.6626], ["O", 0.851, 0.2268, 0.3814], ["O", 0.1416, 0.2117, 0.2959], ["O", 0.4085, 0.0512, 0.7926], ["H", 0.5879, 0.3483, 0.2649], ["H", 0.9018, 0.9527, 0.1886], ["H", 0.9637, 0.7675, 0.2202], ["H", 0.913, 0.4723, 0.1937], ["H", 0.1401, 0.2423, 0.8701], ["H", 0.9318, 0.278, 0.8817], ["H", 0.475, 0.5324, 0.9072], ["H", 0.686, 0.3541, 0.8995]]}, "definitions": "The barrier for holes is the channel's valence edge less the insulator's, and that for electrons is the insulator's conduction edge less the channel's. By our own rule, the glass's valence edge passes over one filled level for every 20 anions, which in oxides usually puts it 0.2 to 0.7 eV under the highest, and with nitrogen can put it further. Its conduction edge passes over up to as many empty levels that are spread over fewer than ten atoms.", "run_times": ["r²SCAN and HSE06 on the channel in our DFT code, 2 runs (3 to 12 atoms): 22 to 28 s each on 16 vCPUs (AMD EPYC, Intel Xeon).", "melt, quench and vibrations of the glass with PET-MAD, 6 runs (125 atoms): 2,875 to 2,987 s each on 4 vCPUs (AMD EPYC).", "r²SCAN relaxation of the glass in our DFT code, 6 runs (125 atoms): 141 to 419 s each on 16 vCPUs (AMD EPYC, Intel Xeon).", "levels of the glass in our DFT code, once with HSE06 and twice with dielectric-dependent PBE0, 6 runs (125 atoms): 167 to 326 s each on 16 vCPUs (AMD EPYC, Intel Xeon).", "melt and quench of the film with PET-MAD, 16 runs (149 atoms): 845 to 3,243 s each on 4 vCPUs (AMD EPYC, Intel Xeon).", "relaxation of the sheet on the film with PET-MAD and D3, 16 runs (185 atoms): 452 to 925 s each on 4 vCPUs (AMD EPYC).", "r²SCAN+rVV10 relaxation of the stack in our DFT code, 16 runs (185 atoms): 41 to 260 s each on 16 vCPUs (AMD EPYC, Intel Xeon)."]}